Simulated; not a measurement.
{"formula": "YTiF6", "space_group": "Immm", "property": "relaxed structure and formation energy", "method": {"name": "r²SCAN+U (U = 1.4 eV on Ti)", "program": "dft", "known_error": "On oxides and halides with a U in our tests, it missed measured formation enthalpies by 0.03 eV per atom and volumes by 1% on average. Its competing phases and elements may have used any of our builds. Put on one zero, their energies agreed within 0.13 meV per atom in nine of ten, but about one magnetic run in fifty ended in another state."}, "notes": ["A learned potential took the relaxation's first steps, and DFT finished it. No distortion of lower symmetry was looked for, except any that an order of spins or orbitals brings, so the crystal may be unstable against one.", "The hull is built from a list of measured and predicted phases of these elements, in the same method. Most of those were relaxed by a learned potential and then loosely by DFT, which in a few left the potential's cell as it was.", "The energies of the metals with a U, and of O₂, F₂ and Cl₂, each have a shift that is fitted to measured formation enthalpies.", "In our tests on fluorides of Cr and Co, the method favoured the metal's higher valence by about 0.2 eV per metal atom, which bears on the energy above the hull.", "A label such as F1 counts that element's sites, in the structure's order.", "The formation energy is relative to hcp Y (ferromagnetic in r²SCAN, unlike the real metal; the moments lower that metal by about 40 meV per Y atom), Ti's fitted energy and F₂'s fitted energy.", "Our list of phases has no other structure of this formula, so none was compared.", "In our tests on five chlorides and bromides, the gap in r²SCAN with a U was up to 1.5 eV too narrow. We have tested no fluoride, whose gap may be several eV too narrow.", "r²SCAN+U can choose the wrong magnetic order, or give one to a crystal that really has none.", "A U can give moments to a compound with one d electron that really has none, as it does the metal SrVO₃, and VO₂, whose ions really pair.", "With a U, an order of the d orbitals can distort a crystal far more than it really does."], "caution": "Some of these results are doubtful; see the notes after them.", "values": {"formation_energy_eV_per_atom": -4.036, "energy_above_hull_meV_per_atom": 56, "band_gap_eV": 1.82, "gap_is_direct": false, "least_direct_gap_eV": 1.84, "density_g_per_cm3": 2.91, "volume_Å3_per_atom": 17.86, "magnetic_order": "ferromagnetic", "kind_of_order_is_decided_in_this_method": false, "net_moment_μB_per_formula_unit": 1.0, "dimensions_of_bonding": 3, "is_polar": false, "nearest_neighbours_Å": {"Ti–F": 1.97, "Y–F": 2.16}, "neighbours": {"Y": "6 F (2 at 2.16 and 4 at 2.18 Å) [YF₆ octahedron]", "Ti": "6 F (4 at 1.97 and 2 at 2.00 Å) [TiF₆ octahedron]", "F1": "1 Ti at 2.00 Å and 1 Y at 2.16 Å", "F2": "1 Ti at 1.97 Å and 1 Y at 2.18 Å"}, "lowest_mixture_of_other_formulas": [{"formula": "TiF3", "space_group": "C2/c", "share_of_atoms": 0.5, "formation_energy_eV_per_atom": -3.682, "structure_is_from": "the Materials Project"}, {"formula": "YF3", "space_group": "Pnma", "share_of_atoms": 0.5, "formation_energy_eV_per_atom": -4.502, "structure_is_from": "the Materials Project"}], "energy_above_that_mixture_meV_per_atom": 56}, "structure": {"cell": {"a": 5.789, "b": 5.934, "c": 8.32}, "sites": [["Y", "2a", 0, 0, 0], ["Ti", "2c", 0.5, 0.5, 0], ["F", "4i", 0, 0, 0.2598], ["F", "8n", 0.2657, 0.26, 0]], "relaxed_in": "r²SCAN+U (U = 1.4 eV on Ti)", "before_relaxation": {"source": "a calculated one from the Alexandria database", "space_group": "Fm-3m", "cell": {"a": 8.357}, "sites": [["Y", "4a", 0, 0, 0], ["Ti", "4b", 0.5, 0.5, 0.5], ["F", "24e", 0.2626, 0, 0]]}}, "notes_on_the_results": {"notes": ["Another state ties with parallel spins, which are shown by convention.", "The lowest orders that were compared lie within 1 meV per magnetic atom of each other, so in this method the crystal would order only below about 10 K, if at all, unless other pairs of spins couple more strongly.", "The crystal's relaxation began in space group Fm-3m with 8 atoms in the primitive cell, and didn't keep that symmetry.", "Through its 6 F, Y shares corners with 6 Ti. Through its 6 F, Ti shares corners with 6 Y.", "The magnetic order is undecided, since the lowest states are too close to rank with confidence.", "The gap depends on the order: in r²SCAN+U and on the same k-points, another state, with opposed spins and no net moment, has a gap that is 0.07 eV wider.", "Occupations of the d shells' natural orbitals, out of 1 for each spin, with U = 1.4 eV on Ti: Ti, majority 0.98, 0.18, 0.17, 0.09 × 2 and minority 0.17, 0.16, 0.08 × 2, 0.06.", "The electrons with a U may settle in several states, and this is the lowest that a search found in this cell. The orbitals with a U have less symmetry than the starting structure, and the atoms were free to follow.", "The band gap is indirect, from the zone-boundary point k = (0, 0, 1) to Γ. Both edges of the gap belong to the majority spin. The least direct gap within one spin lies at the zone-boundary point k = (0, 0, 1). Here k is in the reciprocal axes of the conventional cell."]}, "run_times": {"relaxation_and_ground_state": ["The learned potential PET-MAD, first guess at the structure, which DFT may not use (8 atoms): 14 s on 4 vCPUs (AMD EPYC).", "r²SCAN+U single point (8 atoms, 4×4×4 k-mesh, spin-polarised): 9 s on 4 vCPUs (Intel Xeon).", "r²SCAN+U search for the lowest filling of the orbitals, 3 runs (8 atoms, 16 k-points, spin-polarised, light settings): 10 to 77 s each on 4 vCPUs (Intel Xeon), summing to 2.6 min.", "r²SCAN+U single point, 15 runs: from 7 s (8 atoms, 4×4×4 k-mesh, spin-polarised) to 29 s (16 atoms, 24 k-points, spin-polarised, light settings) on 4 vCPUs (Intel Xeon), summing to 4.0 min.", "r²SCAN+U relaxation, 3 runs (8 atoms, 4×4×4 k-mesh, spin-polarised): from 20 s (3 steps) to 29 s (6 steps) on 4 vCPUs (Intel Xeon), summing to 70 s.", "r²SCAN+U relaxation, 2 runs (spin-polarised, 2 steps): 10 s (8 atoms, 300 k-points) and 21 s (16 atoms, 150 k-points) on 16 vCPUs (Intel Xeon).", "r²SCAN+U single point with band energies (8 atoms, 300 k-points, bands at 92 k-points, spin-polarised): 12 s on 16 vCPUs (Intel Xeon).", "r²SCAN+U single point with band energies, 2 runs (8 atoms, 300 k-points, spin-polarised): 29 s (bands at 8 k-points) and 34 s (bands at 23 k-points) on 4 vCPUs (Intel Xeon).", "Together these used 48 vCPU-minutes."]}}